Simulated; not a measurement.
{"material": "monolayer α-In₂Se₃ (octahedral In down) on PdTe₂", "family": "contacts to monolayer semiconductors", "design": {"channel": "octa-down-In2Se3", "contact": "PdTe2", "face": null}, "system": "monolayer α-In₂Se₃ (octahedral In down) on PdTe₂", "channel": "α-In₂Se₃ (octahedral In down)", "contact": "PdTe₂", "contact_structure": "1T", "contact_face": "(0001)", "method": "One unstrained sheet on a slab of the contact, relaxed in r²SCAN+rVV10 by our DFT code, with 0.1 eV of Gaussian smearing, from a structure that the learned potential PET-MAD had chosen and relaxed. The free sheet's HSE06 band edges, with spin–orbit shifts from r²SCAN in VASP, are placed by the electrostatic potential at the sheet's innermost atoms. The values are the cells' weighted mean.", "check_against_measurements": {"summary": "Against published spectra of 18 monolayers on clean conductors (such as those of Bruix et al.), hole barriers were 0.20 eV off (root mean square, and 0.64 at worst), and the change from one channel to another 0.13 eV off, while three monolayer transistors' electron barriers (Xing et al. and Liu et al.) were 0.16 to 0.63 eV under the calculated ones. The change from one contact to another is much less sure: in those spectra it was 0.23 eV off, no better than predicting no change (0.20), and in devices, mostly of thicker flakes that were calculated as one sheet, it was 0.34 eV off against 0.42, a gain that rests on one laboratory's series, with only 5 of 14 large calculated changes measured at half their size or more. One more measured contact gave no result, as its relaxation didn't settle. A later comparison, with one spectrum each of MoSSe, WSSe, PtTe₂, phosphorene, arsenene and PbI₂ (such as that of Sakano et al.), was worse: their hole barriers were 0.38 eV off (0.73 for phosphorene), and a change of channel 0.41 eV, against 0.73 for predicting none. Beyond those, only the dichalcogenides of Mo and W, PtSe₂, InSe and GaSe were compared. The other properties, the metallic compounds and most of the other contacts weren't.", "properties": {"electron barrier": {"bar": "missed, with an error of 0.23 eV in a change of contact in spectra, against 0.20 for predicting no change, though it met the bar in devices and, over all the spectra, for a change of channel", "least_change_taken_as_resolved": "0.45 eV"}, "hole barrier": {"bar": "missed, with an error of 0.23 eV in a change of contact in spectra, against 0.20 for predicting no change, though it met the bar in devices and, over all the spectra, for a change of channel", "least_change_taken_as_resolved": "0.45 eV"}}, "failed": {"a barrier's change between two contacts, against spectra": "an error in a change of 0.23 eV, against a bar of 0.40 and 0.20 for predicting no change, though it beat that against devices"}}, "limits": "This is an ideal, clean and static contact to an undoped sheet, unlike a metal that is evaporated straight onto one. The free sheet's edges are moved rigidly, which leaves out the contact's screening of the gap and the mixing of their states. Barriers read from transistors can be far lower. Only pure Fe, Co and Ni have spin, and no charge density wave is looked for. The sheet can shift one thin slab's work function by up to about 0.3 eV.", "notes": ["its edges are moved with the potential at its middle, so once carriers enter a band that lies on one side, the barriers can be off by about 0.3 eV"], "caution": "Some of these results are doubtful; see the notes after them.", "definitions": "The electron barrier is the sheet's conduction edge less the Fermi level, and the hole barrier the Fermi level less its valence edge. The spacing is between the two facing planes of atoms. The work of separation parts the two without letting either relax.", "free_sheet": {"structure": "α", "lattice_A": [4.028, 4.028], "ionisation_energy_eV": 6.893, "electron_affinity_eV": 5.355}, "values": {"electron_barrier_eV": -0.318, "hole_barrier_eV": 1.856, "work_function_of_slab_underside_eV": 4.777, "vacuum_level_change_on_adding_sheet_eV": -0.925, "rigid_work_of_separation_J_per_m2": 0.335, "spacing_between_outer_planes_A": 3.03}, "cells": [{"contact_thickness": "2 layers", "contact_strains": [-0.0055, -0.0055], "area_A2": 14.05, "weight": 0.865, "values": {"electron_barrier_eV": -0.327, "hole_barrier_eV": 1.865, "work_function_of_slab_underside_eV": 4.775, "vacuum_level_change_on_adding_sheet_eV": -0.928, "rigid_work_of_separation_J_per_m2": 0.343, "spacing_between_outer_planes_A": 2.998}, "largest_force_eV_per_A": 0.015, "structure_from_learned_potential": {"cell_A": [[4.028, 0.0, 0.0], [-2.014, 3.488, 0.0], [0.0, 0.0, 31.83]], "symbols": ["Se", "In", "Se", "In", "Se", "Te", "Pd", "Te", "Te", "Pd", "Te"], "positions_A": [[0.073, 2.348, 24.83], [0.073, 4.674, 23.599], [0.027, 4.664, 21.074], [2.033, 3.498, 19.421], [0.022, 2.336, 18.073], [0.019, 0.002, 15.142], [2.034, 1.164, 13.778], [0.02, 2.329, 12.415], [0.0, 0.0, 9.752], [2.014, 1.163, 8.392], [0.0, 2.326, 7.0]]}, "structure_after_dft": {"cell_A": [[4.028, 0.0, 0.0], [-2.014, 3.488, 0.0], [0.0, 0.0, 31.83]], "symbols": ["Se", "In", "Se", "In", "Se", "Te", "Pd", "Te", "Te", "Pd", "Te"], "positions_A": [[0.059, 2.345, 24.822], [0.06, 4.671, 23.591], [0.034, 4.663, 21.067], [2.041, 3.498, 19.406], [0.027, 2.335, 18.07], [0.015, 0.005, 15.072], [2.029, 1.167, 13.702], [0.015, 2.329, 12.346], [0.0, 0.0, 9.828], [2.014, 1.163, 8.48], [0.0, 2.326, 7.089]]}}, {"contact_thickness": "2 layers", "contact_strains": [0.0351, 0.0351], "area_A2": 182.65, "weight": 0.135, "values": {"electron_barrier_eV": -0.258, "hole_barrier_eV": 1.796, "work_function_of_slab_underside_eV": 4.795, "vacuum_level_change_on_adding_sheet_eV": -0.907, "rigid_work_of_separation_J_per_m2": 0.285, "spacing_between_outer_planes_A": 3.237}, "largest_force_eV_per_A": 0.037, "structure_from_learned_potential": {"cell_A": [[-4.028, 13.953, 0.0], [-10.07, -10.465, 0.0], [0.0, 0.0, 31.555]], "symbols": ["Se", "In", "Se", "In", "Se", "Se", "In", "Se", "In", "Se", "Se", "In", "Se", "In", "Se", "Se", "In", "Se", "In", "Se", "Se", "In", "Se", "In", "Se", "Se", "In", "Se", "In", "Se", "Se", "In", "Se", "In", "Se", "Se", "In", "Se", "In", "Se", "Se", "In", "Se", "In", "Se", "Se", "In", "Se", "In", "Se", "Se", "In", "Se", "In", "Se", "Se", "In", "Se", "In", "Se", "Se", "In", "Se", "In", "Se", "Te", "Te", "Te", "Te", "Te", "Te", "Te", "Te", "Te", "Te", "Te", "Te", "Pd", "Pd", "Pd", "Pd", "Pd", "Pd", "Pd", "Pd", "Pd", "Pd", "Pd", "Pd", "Te", "Te", "Te", "Te", "Te", "Te", "Te", "Te", "Te", "Te", "Te", "Te", "Te", "Te", "Te", "Te", "Te", "Te", "Te", "Te", "Te", "Te", "Te", "Te", "Pd", "Pd", "Pd", "Pd", "Pd", "Pd", "Pd", "Pd", "Pd", "Pd", "Pd", "Pd", "Te", "Te", "Te", "Te", "Te", "Te", "Te", "Te", "Te", "Te", "Te", "Te"], "positions_A": [[-20.534, -5.186, 24.552], [-20.518, -2.852, 23.337], [-20.536, -2.831, 20.817], [-18.514, -4.022, 19.233], [-20.54, -5.133, 17.856], [-22.539, -1.683, 24.543], [-22.534, 0.64, 23.3], [-22.538, 0.641, 20.778], [-20.492, -0.5, 19.155], [-22.501, -1.646, 17.799], [-24.546, 1.793, 24.541], [-24.556, 4.112, 23.298], [-24.548, 4.116, 20.776], [-22.538, 2.945, 19.096], [-24.547, 1.791, 17.753], [-18.5, -1.685, 24.555], [-18.511, 0.635, 23.306], [-18.472, 0.646, 20.784], [-16.428, -0.528, 19.153], [-18.457, -1.705, 17.869], [-20.521, 1.802, 24.533], [-20.532, 4.127, 23.292], [-20.513, 4.085, 20.768], [-18.473, 2.94, 19.078], [-20.497, 1.794, 17.77], [-22.542, 5.269, 24.544], [-22.543, 7.604, 23.335], [-22.549, 7.583, 20.816], [-20.549, 6.384, 19.139], [-22.591, 5.288, 17.792], [-16.486, 1.799, 24.518], [-16.494, 4.118, 23.272], [-16.488, 4.121, 20.744], [-14.472, 2.989, 19.076], [-16.452, 1.77, 17.754], [-18.503, 5.273, 24.516], [-18.501, 7.608, 23.303], [-18.514, 7.572, 20.78], [-16.521, 6.426, 19.077], [-18.539, 5.259, 17.747], [-20.514, 8.756, 24.555], [-20.516, 11.088, 23.34], [-20.493, 11.093, 20.821], [-18.5, 9.886, 19.152], [-20.563, 8.732, 17.861], [-12.469, 1.787, 24.53], [-12.468, 4.11, 23.299], [-12.487, 4.146, 20.777], [-10.493, 2.967, 19.142], [-12.474, 1.801, 17.764], [-14.485, 5.281, 24.515], [-14.466, 7.61, 23.291], [-14.512, 7.624, 20.767], [-12.506, 6.498, 19.136], [-14.482, 5.319, 17.744], [-16.483, 8.764, 24.53], [-16.482, 11.09, 23.301], [-16.486, 11.096, 20.779], [-14.49, 9.944, 19.1], [-16.504, 8.751, 17.768], [-18.49, 12.254, 24.545], [-18.509, 14.569, 23.294], [-18.473, 14.608, 20.771], [-16.476, 13.419, 19.101], [-18.486, 12.201, 17.804], [0.025, -0.03, 14.682], [-1.999, 7.027, 14.629], [-2.988, 2.938, 14.687], [-4.061, -1.155, 14.68], [-5.088, -5.228, 14.616], [-5.025, 9.93, 14.635], [-5.993, 5.869, 14.619], [-7.01, 1.724, 14.64], [-8.092, -2.338, 14.626], [-9.082, -6.413, 14.643], [-10.026, 4.595, 14.622], [-11.035, 0.562, 14.627], [-2.341, 0.586, 13.429], [-4.345, 7.607, 13.335], [-5.342, 3.498, 13.388], [-6.375, -0.6, 13.355], [-7.421, -4.661, 13.336], [-7.395, 10.482, 13.381], [-8.38, 6.397, 13.367], [-9.356, 2.299, 13.333], [-10.4, -1.737, 13.305], [-11.422, -5.796, 13.364], [-12.41, 5.216, 13.386], [-13.397, 1.18, 13.355], [-5.696, 12.224, 12.131], [-3.694, 5.266, 12.091], [-4.686, 1.161, 12.134], [-5.72, -2.924, 12.081], [-10.741, 6.968, 12.092], [-6.71, 8.164, 12.089], [-7.689, 4.07, 12.091], [-8.703, -0.02, 12.037], [-9.759, -4.064, 12.044], [-10.738, -8.134, 12.139], [-11.706, 2.909, 12.083], [-12.734, -1.125, 12.039], [0.0, 0.0, 9.57], [-2.014, 6.976, 9.57], [-3.021, 2.907, 9.57], [-4.028, -1.163, 9.57], [-5.035, -5.232, 9.57], [-5.035, 9.883, 9.57], [-6.042, 5.814, 9.57], [-7.049, 1.744, 9.57], [-8.056, -2.326, 9.57], [-9.063, -6.395, 9.57], [-10.07, 4.651, 9.57], [-11.076, 0.581, 9.57], [-2.35, 0.581, 8.293], [-4.364, 7.558, 8.293], [-5.37, 3.488, 8.293], [-6.377, -0.581, 8.293], [-7.384, -4.651, 8.293], [-7.384, 10.465, 8.293], [-8.391, 6.395, 8.293], [-9.398, 2.326, 8.293], [-10.405, -1.744, 8.293], [-11.412, -5.814, 8.293], [-12.419, 5.232, 8.293], [-13.426, 1.163, 8.293], [-5.706, 12.209, 7.0], [-3.692, 5.232, 7.0], [-4.699, 1.163, 7.0], [-5.706, -2.907, 7.0], [-10.741, 6.976, 7.0], [-6.713, 8.139, 7.0], [-7.72, 4.07, 7.0], [-8.727, 0.0, 7.0], [-9.734, -4.07, 7.0], [-10.741, -8.139, 7.0], [-11.748, 2.907, 7.0], [-12.755, -1.163, 7.0]]}, "structure_after_dft": {"cell_A": [[-4.028, 13.953, 0.0], [-10.07, -10.465, 0.0], [0.0, 0.0, 31.555]], "symbols": ["Se", "In", "Se", "In", "Se", "Se", "In", "Se", "In", "Se", "Se", "In", "Se", "In", "Se", "Se", "In", "Se", "In", "Se", "Se", "In", "Se", "In", "Se", "Se", "In", "Se", "In", "Se", "Se", "In", "Se", "In", "Se", "Se", "In", "Se", "In", "Se", "Se", "In", "Se", "In", "Se", "Se", "In", "Se", "In", "Se", "Se", "In", "Se", "In", "Se", "Se", "In", "Se", "In", "Se", "Se", "In", "Se", "In", "Se", "Te", "Te", "Te", "Te", "Te", "Te", "Te", "Te", "Te", "Te", "Te", "Te", "Pd", "Pd", "Pd", "Pd", "Pd", "Pd", "Pd", "Pd", "Pd", "Pd", "Pd", "Pd", "Te", "Te", "Te", "Te", "Te", "Te", "Te", "Te", "Te", "Te", "Te", "Te", "Te", "Te", "Te", "Te", "Te", "Te", "Te", "Te", "Te", "Te", "Te", "Te", "Pd", "Pd", "Pd", "Pd", "Pd", "Pd", "Pd", "Pd", "Pd", "Pd", "Pd", "Pd", "Te", "Te", "Te", "Te", "Te", "Te", "Te", "Te", "Te", "Te", "Te", "Te"], "positions_A": [[-20.54, -5.183, 24.584], [-20.513, -2.848, 23.366], [-20.533, -2.841, 20.848], [-18.51, -4.019, 19.24], [-20.528, -5.14, 17.858], [-22.548, -1.678, 24.558], [-22.532, 0.64, 23.306], [-22.541, 0.638, 20.785], [-20.5, -0.51, 19.161], [-22.5, -1.665, 17.807], [-24.547, 1.794, 24.546], [-24.555, 4.113, 23.302], [-24.549, 4.114, 20.781], [-22.536, 2.953, 19.093], [-24.547, 1.791, 17.758], [-18.496, -1.679, 24.589], [-18.505, 0.629, 23.318], [-18.488, 0.645, 20.797], [-16.453, -0.53, 19.164], [-18.47, -1.706, 17.867], [-20.52, 1.801, 24.54], [-20.535, 4.122, 23.295], [-20.515, 4.092, 20.773], [-18.484, 2.947, 19.068], [-20.506, 1.792, 17.772], [-22.543, 5.261, 24.556], [-22.546, 7.607, 23.364], [-22.544, 7.59, 20.845], [-20.538, 6.41, 19.155], [-22.575, 5.302, 17.801], [-16.478, 1.805, 24.517], [-16.492, 4.118, 23.259], [-16.491, 4.118, 20.735], [-14.478, 2.977, 19.064], [-16.468, 1.766, 17.758], [-18.502, 5.265, 24.514], [-18.508, 7.607, 23.314], [-18.504, 7.582, 20.792], [-16.511, 6.429, 19.063], [-18.541, 5.274, 17.753], [-20.512, 8.751, 24.586], [-20.514, 11.085, 23.37], [-20.502, 11.095, 20.851], [-18.502, 9.9, 19.16], [-20.555, 8.748, 17.863], [-12.467, 1.79, 24.536], [-12.462, 4.118, 23.31], [-12.485, 4.129, 20.788], [-10.48, 2.968, 19.15], [-12.468, 1.803, 17.767], [-14.492, 5.285, 24.512], [-14.467, 7.617, 23.294], [-14.505, 7.615, 20.772], [-12.489, 6.478, 19.151], [-14.47, 5.312, 17.75], [-16.486, 8.765, 24.537], [-16.483, 11.09, 23.307], [-16.486, 11.098, 20.785], [-14.484, 9.937, 19.099], [-16.502, 8.759, 17.771], [-18.482, 12.26, 24.561], [-18.501, 14.568, 23.297], [-18.484, 14.602, 20.775], [-16.484, 13.421, 19.094], [-18.502, 12.212, 17.811], [0.02, -0.019, 14.582], [-2.001, 7.017, 14.57], [-3.002, 2.937, 14.581], [-4.054, -1.158, 14.579], [-5.064, -5.236, 14.519], [-5.03, 9.909, 14.556], [-6.021, 5.852, 14.52], [-7.029, 1.739, 14.56], [-8.082, -2.33, 14.57], [-9.069, -6.4, 14.558], [-10.038, 4.624, 14.526], [-11.047, 0.567, 14.572], [-2.343, 0.587, 13.319], [-4.344, 7.584, 13.267], [-5.355, 3.491, 13.286], [-6.381, -0.588, 13.283], [-7.403, -4.644, 13.266], [-7.383, 10.479, 13.284], [-8.385, 6.397, 13.252], [-9.381, 2.308, 13.266], [-10.4, -1.737, 13.262], [-11.413, -5.795, 13.287], [-12.417, 5.228, 13.288], [-13.405, 1.168, 13.285], [-5.688, 12.221, 12.023], [-3.684, 5.253, 11.998], [-4.692, 1.155, 12.022], [-5.715, -2.908, 11.994], [-10.752, 6.981, 11.992], [-6.697, 8.159, 11.991], [-7.704, 4.055, 11.99], [-8.716, -0.016, 11.971], [-9.75, -4.056, 11.974], [-10.742, -8.129, 12.026], [-11.726, 2.902, 11.996], [-12.732, -1.141, 11.974], [0.0, 0.0, 9.64], [-2.014, 6.976, 9.64], [-3.021, 2.907, 9.64], [-4.028, -1.163, 9.64], [-5.035, -5.232, 9.64], [-5.035, 9.883, 9.64], [-6.042, 5.814, 9.64], [-7.049, 1.744, 9.64], [-8.056, -2.326, 9.64], [-9.063, -6.395, 9.64], [-10.07, 4.651, 9.64], [-11.076, 0.581, 9.64], [-2.35, 0.581, 8.364], [-4.364, 7.558, 8.364], [-5.37, 3.488, 8.364], [-6.377, -0.581, 8.364], [-7.384, -4.651, 8.364], [-7.384, 10.465, 8.364], [-8.391, 6.395, 8.364], [-9.398, 2.326, 8.364], [-10.405, -1.744, 8.364], [-11.412, -5.814, 8.364], [-12.419, 5.232, 8.364], [-13.426, 1.163, 8.364], [-5.706, 12.209, 7.075], [-3.692, 5.232, 7.075], [-4.699, 1.163, 7.075], [-5.706, -2.907, 7.075], [-10.741, 6.976, 7.075], [-6.713, 8.139, 7.075], [-7.72, 4.07, 7.075], [-8.727, 0.0, 7.075], [-9.734, -4.07, 7.075], [-10.741, -8.139, 7.075], [-11.748, 2.907, 7.075], [-12.755, -1.163, 7.075]]}}], "notes_on_the_results": {"known_limit": "For monolayer α-In₂Se₃ (octahedral In down) on PdTe₂, the barriers depend on where in the sheet its HSE06 edges are lined up. If r²SCAN+rVV10's potential is read at the face that is away from the contact, in place of the innermost atoms, the electron barrier is about 0.14 eV higher, and the hole barrier as much lower, which is 9% of the sheet's gap. Which reading is the better is untested here, so that is an uncertainty, and not a correction. Both come from the same runs of our DFT code, and differ because the contact doesn't shift the potential evenly through the sheet.", "notes": ["the sheet is polar, so its ionisation energy and affinity are those of the side that faces the contact; on the free sheet's far side the vacuum level differs from that side's by −1.36 eV, in r²SCAN", "in the slab's own method the sheet's conduction edge lies at −0.45 eV from the Fermi level, so with 0.1 eV of smearing electrons enter that band and hold the Fermi level there; the electron barrier uses HSE06's edge with its spin–orbit shift, which lies at +0.13 eV from that one"]}, "run_times": ["starting structure from the learned potential PET-MAD, 2 runs (11 to 137 atoms): 21 to 41 s each on 16 vCPUs (AMD EPYC).", "r²SCAN+rVV10 relaxation in our DFT code (11 atoms): 26 s on 16 vCPUs (AMD EPYC).", "r²SCAN+rVV10 single point in our DFT code (11 atoms): 30 s on 16 vCPUs (AMD EPYC).", "r²SCAN+rVV10 single points on the whole and its two parts in our DFT code (11 atoms): 26 s on 16 vCPUs (AMD EPYC).", "r²SCAN+rVV10 relaxation in our DFT code (137 atoms): 541 s on 60 vCPUs (AMD EPYC).", "r²SCAN+rVV10 single point in our DFT code (137 atoms): 251 s on 60 vCPUs (AMD EPYC).", "r²SCAN+rVV10 single points on the whole and its two parts in our DFT code (137 atoms): 378 s on 60 vCPUs (AMD EPYC)."]}